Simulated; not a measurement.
{"formula": "Rb6AuBr3Cl2", "space_group": "C2/m", "property": "effective masses", "method": {"name": "r²SCAN+rVV10 without spin–orbit coupling or phonons, as the bare bands' conductivity masses, averaged over each edge's carriers at 300 K", "program": "The DFT code and BoltzTraP2 26.3.1", "known_error": "We have no test on bands as narrow as its holes', whose masses depend strongly on the functional, and whose real carriers often hop as small polarons, while in our tests the electrons' masses of 12 semiconductors were 8% off HSE06's."}, "notes": ["A carrier's mass is the harmonic mean over directions.", "The distance to the next band is the least at one k-point, among the states within 0.1 eV of the edge.", "Spin–orbit coupling on its heavy atoms can change the masses markedly.", "Values are capped at 50 mₑ. A heavier mass is only rough, and the interpolation's noise can make it far too light.", "Coordinates of k are in the reciprocal axes of the conventional cell.", "The remaining notes are on the crystal's structure and ground state.", "In our tests on compounds of Rh, Ir, Pd, Pt or Au with oxygen or a halogen, the gap in r²SCAN+rVV10 was typically 30 to 50% narrower than HSE06's, which may itself be too wide."], "structure": {"cell": {"a": 20.789, "b": 4.762, "c": 9.562, "beta": 103.18}, "sites": [["Rb", "4i", 0.1679, 0, 0.0929], ["Rb", "4i", 0.1693, 0, 0.5768], ["Rb", "4i", 0.4961, 0, 0.7462], ["Au", "2a", 0, 0, 0], ["Br", "2c", 0, 0, 0.5], ["Br", "4i", 0.335, 0, 0.1676], ["Cl", "4i", 0.3322, 0, 0.6647]], "relaxed_in": "r²SCAN+rVV10", "starting_structure": "a calculated one from the Alexandria database"}, "values": {"electron_mass_mₑ": 0.93, "electron_masses_by_direction_mₑ": {"along b": 0.42, "along c": 1.5, "normal to the bc plane": 5.5}, "electron_density_of_states_mass_mₑ": 1.7, "effective_density_of_conduction_states_at_300_K_per_cm3": 5.6e+19, "conduction_bottom_at": "zone-boundary point k = (0, 0, 0.5)", "distance_to_the_next_conduction_band_eV": 0.3, "hole_mass_mₑ": 4.3, "hole_masses_by_direction_mₑ": {"along b": 1.5, "at 4° from a": "over 50", "at 4° from the normal to the ab plane": "over 50"}, "hole_density_of_states_mass_mₑ": 7.4, "effective_density_of_valence_states_at_300_K_per_cm3": 5.1e+20, "valence_top_at": "zone-boundary point k = (0.5, 0.5, −0.5)", "distance_to_the_next_valence_band_eV": 0.88}, "ground_state": {"method": "r²SCAN+rVV10", "program": "dft", "energy_above_hull_meV_per_atom": 27, "magnetic_order": "none"}, "notes_on_the_results": {"notes": ["Holes, whose edge lies at the zone-boundary point k = (0.5, 0.5, −0.5): 1.48 mₑ along b, 61 at 4° from a and 250 at 4° from the normal to the ab plane, with a harmonic mean of 4.30. Their density-of-states mass, with all bands and valleys, is 7.41 mₑ. At the edge's own wavevector, the next band lies 0.96 eV lower. Among the states within 0.1 eV of the edge, that vertical distance falls to about 0.88 eV."]}, "run_times": {"this_property": ["r²SCAN+rVV10 single point with band energies, 5 runs (12 atoms, 25 k-points): from 11 s (bands at 40 k-points) to 32 s (bands at 320 k-points) on 16 vCPUs (Intel Xeon), summing to 97 s.", "r²SCAN+rVV10 single point with band energies (12 atoms, 25 k-points, bands at 1 k-point): 11 s on 4 vCPUs (Intel Xeon).", "BoltzTraP2, band interpolation and Boltzmann transport (12 atoms, 3 bands, 522 irreducible k-points): 4 s on 4 vCPUs (AMD EPYC).", "Together these used 27 vCPU-minutes."]}}